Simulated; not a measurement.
{"material": "amorphous SiO₂/largely crystalline HfO₂ with an oxide layer of 75% Sr and 25% Nb", "family": "dipole layers between amorphous silica and largely crystalline hafnia", "design": {"dopant": "Nb", "codopant": "Sr", "share": 75}, "added_cations_1e14_per_cm2": {"Nb": 1.81, "Sr": 5.44}, "method": "Learned potentials made this structure. NEP89 quenched the two films, and PET-MAD relaxed them, and then, with every mass set to 25 u, melted the middle of the stack at 5000 K, held it at 3200 K for 4.5 ps, cooled it to 1400 K in 9 ps and then to 100 K, and relaxed it. r²SCAN at 500 eV (PAW, Γ point, dipole correction) then relaxed it for up to 12 steps, towards 0.12 eV/Å. Atoms tagged 0 stayed where the potentials put them, and those tagged 2 moved as one body. The undoped stacks' and crystalline oxides' values were calculated beforehand in the DFT code, with the same PAW files. A threshold shift is the vacuum step of a blank, which is the same stack with a layer of HfO₂, less this stack's.", "check_against_measurements": "This method missed its check: for six elements, differences between mean shifts were 0.32 V off, where 0.25 was allowed and predicting no change gives 0.44. That supports a large change's direction, and not its size. The other quantities are unchecked. No measured shift was compared for Nb. Measured with Sr alone, in other stacks: the most negative of five caps of unknown dose (Kirsch et al., Applied Physics Letters, 2008), whose shifts were 0.25 to 0.6 V in size (Sivasubramani et al., VLSI Symposium 2007).", "limits": "There is no silicon channel, gate metal or fixed charge, and the layer was put at the interface by hand. The potentials have no explicit long-range electrostatics. PET-MAD's energies favour large dipoles more than r²SCAN's do, so it probably exaggerates differences between layers. The slab's free faces can set its gap. The melt's height is fixed by an assumed volume for each oxide, which the added thickness mostly repeats.", "note": "This is one small glass. Its step scatters from glass to glass by 0.6 to 1.2 V, depending on the layer, so only the mean of many is a prediction. A state's shares are as the DFT code divides it among the atoms, and another division would give other shares.", "zero_of_the_shifts": "The blank only adds HfO₂ to HfO₂, which should shift nothing, yet its vacuum step lies 0.26 ± 0.05 V from that of the stack with no layer, for an unknown cause. So the zero of these shifts is unsure by about that much, and those from the blank were mostly more negative than the measured ones.", "threshold_shift_of_all_cells_V": {"mean": -0.974, "standard_error": 0.083, "cells": 128, "mean_from_the_stack_with_no_layer": -0.709}, "r2SCAN": {"vacuum_step_hafnia_less_silica_eV": -0.551, "slab_gap_eV": 4.104, "highest_filled_state_shares": {"O": 0.96, "Si": 0.0, "Hf": 0.04, "Sr": 0.0, "Nb": 0.0}, "lowest_empty_state_shares": {"O": 0.36, "Si": 0.01, "Hf": 0.02, "Sr": 0.03, "Nb": 0.57}, "threshold_shift_V": -0.801, "largest_force_left_eV_per_angstrom": 0.094, "dopants": {"Nb": {"effective_coordination_number": 4.33, "oxygen_bond_angstrom": 1.895, "share_of_its_oxygens_on_Si": 0.2, "share_of_its_oxygens_on_Hf": 0.5}, "Sr": {"effective_coordination_number": 5.41, "oxygen_bond_angstrom": 2.541, "share_of_its_oxygens_on_Si": 0.36, "share_of_its_oxygens_on_Hf": 0.52}}, "Si_O_Si_bridges": 45, "oxygens_on_one_Si": 6, "O_O_bonds": 0}, "structure_from_the_learned_potentials": {"cell_angstrom": [10.5, 10.5, 29.0], "elements": "O O O O Si O O Si O Si O Si O O O O O Si Si O O Si Si Si O Si O O O Si O O O Si Si O O O Si O Si O O Si O Si O O Si O O O O O Si O O O O O O Si O Si Si O O O Si O O Si O O Hf O O O O O Hf O Hf Hf O O O Hf Hf O Hf Hf O O Hf Hf O O O O O O O O O Hf O O Hf Hf O O O O O O O Hf O O O Hf Hf Hf O Hf Hf O O O Hf O O O Hf O O O Hf O Hf O Hf O O O Sr O Sr Sr Sr O O Sr O Sr Nb O O O O O Nb", "tags": "1110101011001110101010100111111101010000011100000000000110011100111100011122121222121121222221111111221212212122121121211121112222122112211121221111111111111111111", "positions_angstrom": [[3.142, 5.62, 11.48], [7.665, 8.158, 9.745], [9.857, 2.355, 11.93], [5.884, 2.443, 5.449], [0.584, 1.422, 11.443], [0.564, 1.267, 5.364], [7.529, 1.496, 12.526], [8.22, 1.629, 8.249], [8.936, 6.222, 9.514], [4.164, 5.196, 10.247], [4.979, 0.571, 7.215], [3.121, 4.092, 7.632], [3.617, 0.847, 14.303], [0.593, 9.1, 9.676], [1.577, 7.962, 11.926], [8.508, 2.124, 5.21], [9.544, 8.118, 11.617], [9.2, 8.319, 5.826], [1.608, 8.058, 8.954], [8.0, 7.351, 5.22], [5.585, 1.086, 9.721], [5.835, 0.018, 8.468], [8.498, 7.186, 10.796], [1.862, 1.843, 8.726], [3.276, 1.653, 5.58], [4.488, 7.787, 8.986], [8.344, 1.959, 9.83], [3.238, 4.955, 8.962], [1.341, 6.628, 9.725], [1.595, 6.354, 11.356], [7.737, 3.91, 11.516], [2.725, 6.242, 14.209], [7.012, 6.582, 7.497], [7.39, 5.01, 12.655], [3.934, 6.487, 6.119], [3.106, 8.467, 9.462], [9.583, 1.3, 7.446], [5.411, 6.386, 5.425], [4.66, 1.943, 6.399], [0.157, 7.94, 5.177], [6.974, 6.236, 5.896], [0.291, 10.386, 11.893], [3.173, 1.961, 9.664], [8.256, 2.372, 11.415], [1.915, 0.639, 7.635], [9.534, 1.0, 5.842], [1.792, 3.168, 7.764], [2.84, 7.321, 5.26], [8.152, 7.243, 8.458], [7.395, 0.229, 8.061], [2.162, 9.77, 5.374], [4.149, 7.168, 7.561], [7.429, 4.682, 5.578], [3.195, 5.057, 6.344], [1.643, 8.293, 5.757], [4.446, 1.736, 11.992], [5.024, 6.562, 9.942], [9.048, 9.944, 5.575], [7.467, 2.858, 7.491], [7.771, 6.467, 12.017], [4.933, 3.77, 10.466], [3.273, 1.873, 13.13], [4.41, 3.12, 7.488], [1.981, 0.748, 5.989], [4.581, 2.15, 10.42], [0.72, 1.627, 9.846], [5.504, 9.012, 8.827], [1.849, 1.765, 12.366], [7.337, 3.072, 5.883], [9.196, 7.953, 7.429], [1.437, 8.235, 7.354], [0.413, 8.915, 11.275], [5.666, 3.319, 18.117], [0.556, 8.587, 20.164], [2.229, 0.482, 23.395], [0.476, 6.88, 23.819], [3.948, 0.581, 20.059], [2.232, 9.729, 21.811], [5.5, 0.837, 18.091], [5.73, 9.736, 21.807], [9.228, 0.483, 23.393], [5.729, 7.209, 22.008], [9.334, 9.8, 19.662], [5.729, 0.486, 23.391], [9.148, 2.959, 18.186], [0.238, 8.603, 16.156], [5.729, 1.959, 22.001], [7.451, 1.498, 17.693], [7.48, 8.323, 22.291], [7.48, 4.44, 23.764], [5.729, 5.735, 23.396], [0.481, 3.068, 22.293], [3.98, 4.44, 23.768], [0.286, 5.735, 19.319], [7.278, 7.473, 18.262], [0.504, 1.971, 18.164], [7.846, 5.652, 18.937], [5.626, 6.12, 18.079], [2.325, 8.557, 18.047], [0.527, 3.293, 20.11], [0.479, 4.438, 23.764], [9.23, 7.204, 21.998], [0.449, 0.572, 19.721], [7.482, 6.883, 23.818], [7.58, 0.466, 19.589], [7.48, 3.072, 22.29], [2.229, 7.201, 22.005], [9.257, 8.258, 18.29], [3.978, 8.321, 22.295], [9.216, 4.347, 19.679], [7.48, 9.69, 23.766], [0.478, 9.688, 23.762], [7.416, 3.465, 20.239], [2.229, 1.951, 22.003], [2.429, 6.027, 17.945], [3.916, 8.554, 20.178], [3.977, 6.881, 23.823], [5.759, 4.616, 19.612], [9.23, 1.954, 22.003], [9.465, 0.354, 17.649], [4.023, 3.334, 20.169], [2.132, 4.749, 19.65], [3.979, 3.072, 22.293], [3.963, 7.264, 18.602], [2.373, 0.776, 18.04], [2.188, 9.88, 19.665], [2.229, 5.732, 23.396], [5.729, 4.487, 21.809], [3.978, 1.631, 23.819], [3.98, 9.69, 23.768], [3.974, 2.015, 18.646], [7.478, 1.633, 23.816], [9.227, 9.732, 21.808], [2.268, 3.317, 18.202], [5.731, 9.998, 19.687], [9.23, 4.481, 21.807], [0.479, 1.63, 23.822], [7.237, 10.261, 16.653], [0.614, 7.172, 17.752], [3.945, 5.806, 19.983], [9.229, 5.734, 23.39], [7.38, 2.335, 15.872], [0.48, 8.318, 22.29], [2.231, 4.48, 21.812], [7.869, 7.648, 16.256], [9.013, 10.156, 14.64], [6.92, 4.713, 16.22], [5.771, 5.184, 12.883], [10.121, 6.665, 14.08], [2.004, 4.399, 16.048], [6.291, 0.68, 14.37], [0.716, 2.086, 16.165], [0.534, 5.547, 12.173], [1.941, 10.34, 15.845], [7.4, 8.475, 20.105], [9.376, 2.234, 14.467], [8.893, 9.338, 16.255], [8.203, 4.792, 14.03], [4.648, 4.839, 15.474], [0.178, 5.904, 16.353], [3.185, 3.409, 13.698], [5.556, 8.607, 18.213], [4.055, 5.109, 13.795]]}, "structure_after_r2SCAN": {"cell_angstrom": [10.5, 10.5, 29.0], "elements": "O O O O Si O O Si O Si O Si O O O O O Si Si O O Si Si Si O Si O O O Si O O O Si Si O O O Si O Si O O Si O Si O O Si O O O O O Si O O O O O O Si O Si Si O O O Si O O Si O O Hf O O O O O Hf O Hf Hf O O O Hf Hf O Hf Hf O O Hf Hf O O O O O O O O O Hf O O Hf Hf O O O O O O O Hf O O O Hf Hf Hf O Hf Hf O O O Hf O O O Hf O O O Hf O Hf O Hf O O O Sr O Sr Sr Sr O O Sr O Sr Nb O O O O O Nb", "tags": "1110101011001110101010100111111101010000011100000000000110011100111100011122121222121121222221111111221212212122121121211121112222122112211121221111111111111111111", "positions_angstrom": [[3.106, 5.66, 11.439], [7.651, 8.166, 9.729], [9.802, 2.422, 11.885], [5.884, 2.443, 5.449], [0.524, 1.48, 11.408], [0.564, 1.267, 5.364], [7.42, 1.615, 12.417], [8.22, 1.629, 8.249], [8.947, 6.24, 9.514], [4.147, 5.21, 10.235], [4.979, 0.571, 7.215], [3.121, 4.092, 7.632], [3.504, 0.904, 14.244], [0.596, 9.158, 9.647], [1.572, 8.032, 11.875], [8.508, 2.124, 5.21], [9.535, 8.174, 11.574], [9.2, 8.319, 5.826], [1.609, 8.097, 8.951], [8.0, 7.351, 5.22], [5.577, 1.083, 9.718], [5.835, 0.018, 8.468], [8.504, 7.215, 10.779], [1.862, 1.843, 8.726], [3.276, 1.653, 5.58], [4.485, 7.794, 8.981], [8.358, 1.969, 9.801], [3.223, 4.972, 8.949], [1.324, 6.671, 9.705], [1.57, 6.415, 11.34], [7.695, 3.997, 11.335], [2.721, 6.393, 14.081], [7.012, 6.582, 7.497], [7.308, 5.023, 12.531], [3.934, 6.487, 6.119], [3.113, 8.494, 9.455], [9.583, 1.3, 7.446], [5.411, 6.386, 5.425], [4.66, 1.943, 6.399], [0.157, 7.94, 5.177], [6.974, 6.236, 5.896], [0.238, 10.444, 11.869], [3.168, 1.936, 9.656], [8.213, 2.454, 11.342], [1.915, 0.639, 7.635], [9.534, 1.0, 5.842], [1.792, 3.168, 7.764], [2.84, 7.321, 5.26], [8.152, 7.243, 8.458], [7.395, 0.229, 8.061], [2.162, 9.77, 5.374], [4.149, 7.168, 7.561], [7.429, 4.682, 5.578], [3.195, 5.057, 6.344], [1.643, 8.293, 5.757], [4.416, 1.757, 11.981], [5.018, 6.571, 9.937], [9.048, 9.944, 5.575], [7.467, 2.858, 7.491], [7.793, 6.512, 12.021], [4.901, 3.774, 10.432], [3.208, 1.949, 13.081], [4.41, 3.12, 7.488], [1.981, 0.748, 5.989], [4.57, 2.153, 10.41], [0.689, 1.66, 9.813], [5.51, 9.009, 8.806], [1.805, 1.824, 12.29], [7.337, 3.072, 5.883], [9.196, 7.953, 7.429], [1.437, 8.235, 7.354], [0.399, 8.981, 11.244], [5.433, 3.268, 17.797], [0.33, 8.515, 19.794], [1.983, 0.423, 23.045], [0.23, 6.821, 23.469], [3.709, 0.535, 19.731], [1.986, 9.669, 21.461], [5.271, 0.787, 17.788], [5.484, 9.677, 21.457], [8.982, 0.424, 23.043], [5.483, 7.15, 21.658], [9.108, 9.757, 19.333], [5.483, 0.426, 23.042], [8.911, 2.931, 17.827], [0.007, 8.54, 15.829], [5.483, 1.9, 21.652], [7.212, 1.461, 17.44], [7.234, 8.263, 21.941], [7.234, 4.381, 23.414], [5.483, 5.676, 23.046], [0.235, 3.009, 21.943], [3.734, 4.38, 23.418], [0.058, 5.69, 19.025], [7.034, 7.441, 17.912], [0.283, 1.927, 17.87], [7.648, 5.602, 18.528], [5.404, 6.078, 17.796], [2.094, 8.521, 17.696], [0.279, 3.235, 19.749], [0.233, 4.379, 23.414], [8.984, 7.145, 21.648], [0.217, 0.521, 19.421], [7.236, 6.823, 23.468], [7.354, 0.405, 19.29], [7.234, 3.013, 21.94], [1.983, 7.142, 21.655], [9.017, 8.22, 17.966], [3.732, 8.261, 21.945], [8.976, 4.312, 19.334], [7.234, 9.631, 23.416], [0.232, 9.628, 23.412], [7.18, 3.415, 19.881], [1.983, 1.892, 21.653], [2.185, 5.981, 17.627], [3.683, 8.504, 19.828], [3.731, 6.822, 23.473], [5.511, 4.562, 19.285], [8.984, 1.895, 21.653], [9.271, 0.317, 17.339], [3.783, 3.291, 19.826], [1.898, 4.702, 19.319], [3.733, 3.012, 21.943], [3.73, 7.206, 18.266], [2.126, 0.733, 17.739], [1.958, 9.83, 19.334], [1.983, 5.672, 23.046], [5.483, 4.428, 21.459], [3.732, 1.572, 23.469], [3.734, 9.63, 23.418], [3.74, 1.965, 18.32], [7.232, 1.574, 23.466], [8.981, 9.672, 21.458], [2.041, 3.277, 17.872], [5.481, 9.931, 19.343], [8.984, 4.422, 21.457], [0.233, 1.57, 23.472], [7.026, 10.176, 16.44], [0.383, 7.144, 17.482], [3.696, 5.765, 19.657], [8.983, 5.675, 23.04], [7.123, 2.253, 15.622], [0.234, 8.258, 21.94], [1.985, 4.421, 21.462], [7.669, 7.599, 15.91], [8.731, 10.142, 14.351], [6.83, 4.642, 16.046], [5.704, 5.244, 12.712], [9.81, 6.689, 13.963], [1.767, 4.359, 15.738], [6.134, 0.582, 14.142], [0.54, 2.057, 15.876], [0.488, 5.616, 12.134], [1.776, 10.253, 15.578], [7.138, 8.408, 19.751], [9.161, 2.236, 14.354], [8.674, 9.309, 15.956], [8.102, 4.709, 13.892], [4.577, 4.912, 15.331], [-0.077, 5.833, 16.122], [3.108, 3.494, 13.591], [5.298, 8.564, 17.841], [3.992, 5.21, 13.677]]}, "run_times": ["melt and quench of 2 cells with the learned potential PET-MAD, 64 runs (163 atoms): 3,030 to 8,620 s each on 4 vCPUs (AMD EPYC, Intel Xeon).", "r²SCAN relaxation, 128 runs (163 atoms): 146 to 1,236 s each on 16 vCPUs (AMD EPYC, Intel Xeon).", "HSE06 single point, 4 runs (163 atoms): 432 to 804 s each on 16 vCPUs (AMD EPYC)."]}